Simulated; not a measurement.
{"formula": "TlPdPS4", "space_group": "I4/mcm", "property": "Bader charges", "method": {"name": "r²SCAN+rVV10, with Bader's analysis of the density", "program": "our DFT code", "known_error": "In our tests on over 100 crystals, our DFT code's and VASP's mean charges of an element differed by 0.01 e in the median, and by about 0.3 e at most, in perchlorates, where our DFT code's match a calculation with all the electrons."}, "notes": ["A Bader charge is not an oxidation state: in a salt it's usually smaller, and in an alloy it also counts how the atoms share the space.", "Our own script averages the atoms' charges, and gives any maximum of the density on a bond between two like atoms of a non-metal or metalloid to those atoms.", "The values leave out spin–orbit coupling.", "The remaining notes are on the crystal's structure and ground state.", "The gap in r²SCAN+rVV10 is typically 20 to 30% too narrow, by our tests."], "structure": {"cell": {"a": 7.792, "c": 12.306}, "sites": [["Tl", "4a", 0, 0, 0.25], ["Pd", "4d", 0, 0.5, 0], ["P", "4b", 0, 0.5, 0.25], ["S", "16l", 0.1413, 0.6413, 0.141]], "relaxed_in": "r²SCAN+rVV10", "starting_structure": "a calculated one, made by putting other elements into a structure from the Materials Project or the Crystallography Open Database and relaxing it with the learned potential PET-OMat"}, "values": {"mean_charges_e": {"Tl": 0.67, "Pd": 0.39, "P": 1.5, "S": -0.64}, "mean_basin_volumes_Å3": {"Tl": 30.4, "Pd": 23.1, "P": 10.5, "S": 28.4}}, "ground_state": {"method": "r²SCAN+rVV10", "program": "our DFT code", "energy_above_hull_meV_per_atom": 11, "magnetic_order": "none"}, "notes_on_the_results": {"notes": ["The basins leave out 5% of the cell, where the density is under 0.001 electrons per bohr³."]}, "run_times": {"this_property": ["Our DFT code, r²SCAN+rVV10 single point with Bader charges (14 atoms, 5×5×5 k-mesh): 45 s on 4 vCPUs (Intel Xeon)."]}}